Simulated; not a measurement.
{"formula": "Gd7LuO12", "space_group": "I2_12_12_1", "property": "electronic permittivity and Born charges", "method": {"name": "HSE06 perturbation theory, with the ions held, on the structure from r²SCAN, in its magnetic order", "program": "dft", "known_error": "In our tests of HSE06 on 15 magnetic insulators, beside four in which it gave no value or didn't finish, the electronic permittivity was typically 6% from the measured one, and no crystal's mean error was much over 10%, except in two compounds of Eu, whose values were 20 and 51% too high."}, "notes": ["The indices and the reflectance, at normal incidence, hold well below the gap and above the vibrations, and the polarisability is by Clausius and Mossotti's relation. A single permittivity is a mean over directions, and the single index and the reflectance follow from the mean electronic permittivity. The principal indices are listed lowest first, and the birefringence is their spread.", "Tensors have x along a and y in the plane of a and b, and a Born tensor is that of the atom at its site's listed position, with a row for each direction of the field. An element's sites are numbered in the structure's order.", "The structure's stability wasn't tested in HSE06.", "The remaining notes are on the crystal's structure and ground state.", "The gap in r²SCAN is typically 20 to 30% too narrow, by our tests.", "r²SCAN can choose the wrong magnetic order, or give one to a crystal that really has none."], "structure": {"cell": {"a": 10.739, "b": 10.742, "c": 10.755}, "sites": [["Gd", "4a", 0.0312, 0, 0.25], ["Gd", "4b", 0.25, 0.4706, 0], ["Gd", "4b", 0.25, 0.9683, 0], ["Gd", "4c", 0, 0.25, 0.0297], ["Gd", "4c", 0, 0.25, 0.5332], ["Gd", "8d", 0.2471, 0.2494, 0.7518], ["Lu", "4a", 0.5324, 0, 0.25], ["O", "8d", 0.1049, 0.3543, 0.877], ["O", "8d", 0.1107, 0.1518, 0.3794], ["O", "8d", 0.1169, 0.1055, 0.6537], ["O", "8d", 0.1215, 0.3906, 0.1502], ["O", "8d", 0.1498, 0.38, 0.6121], ["O", "8d", 0.1508, 0.1209, 0.1084]], "relaxed_in": "r²SCAN", "starting_structure": "a guess, made by putting other elements into another crystal's structure, and relaxing or resizing it with learned potentials"}, "values": {"electronic_permittivity": 3.73, "refractive_index": 1.93, "principal_refractive_indices": [1.931, 1.931, 1.932], "birefringence": 0.001, "reflectance_below_the_gap": 0.101, "electronic_polarisability_Å3_per_formula_unit": 35.3, "electronic_permittivity_tensor": [[3.73, 0, 0], [0, 3.73, 0], [0, 0, 3.73]], "born_charges_e": [{"site": "Gd1", "mean": 3.74, "tensor": [[3.6, 0, 0], [0, 3.96, -0.43], [0, -0.37, 3.65]]}, {"site": "Gd2", "mean": 3.73, "tensor": [[3.63, 0, 0.36], [0, 3.56, 0], [0.41, 0, 4.0]]}, {"site": "Gd3", "mean": 3.73, "tensor": [[3.65, 0, -0.39], [0, 3.58, 0], [-0.44, 0, 3.96]]}, {"site": "Gd4", "mean": 3.72, "tensor": [[3.92, 0.4, 0], [0.32, 3.68, 0], [0, 0, 3.57]]}, {"site": "Gd5", "mean": 3.72, "tensor": [[3.98, -0.39, 0], [-0.35, 3.62, 0], [0, 0, 3.56]]}, {"site": "Gd6", "mean": 3.88, "tensor": [[3.88, -0.48, 0.52], [-0.53, 3.89, 0.43], [0.47, 0.49, 3.87]]}, {"site": "Lu", "mean": 3.55, "tensor": [[3.37, 0, 0], [0, 3.81, 0.38], [0, 0.32, 3.47]]}, {"site": "O1", "mean": -2.48, "tensor": [[-2.31, -0.06, 0.27], [-0.01, -2.4, 0.25], [0.18, 0.21, -2.74]]}, {"site": "O2", "mean": -2.51, "tensor": [[-2.36, 0.06, 0.26], [0.01, -2.4, -0.23], [0.17, -0.2, -2.77]]}, {"site": "O3", "mean": -2.46, "tensor": [[-2.7, -0.15, 0.17], [-0.25, -2.32, 0.07], [0.23, 0.03, -2.37]]}, {"site": "O4", "mean": -2.51, "tensor": [[-2.76, 0.19, 0.22], [0.27, -2.36, -0.05], [0.25, 0, -2.41]]}, {"site": "O5", "mean": -2.5, "tensor": [[-2.4, -0.25, -0.02], [-0.23, -2.75, 0.23], [0.02, 0.32, -2.34]]}, {"site": "O6", "mean": -2.52, "tensor": [[-2.42, 0.26, 0.01], [0.21, -2.77, -0.18], [0.05, -0.28, -2.36]]}]}, "ground_state": {"method": "r²SCAN", "program": "dft", "energy_above_hull_meV_per_atom": 4, "magnetic_order": "ferrimagnetic"}, "notes_on_the_results": {"notes": ["The field's k-mesh was a little too coarse. So HSE06's response is corrected by half of the change that PBEsol shows from that mesh to a converged one, since HSE06's electronic permittivity changed by about that share in our tests. Uncorrected, the mean electronic permittivity is 3.68."]}, "run_times": {"this_property": ["HSE06 single point (40 atoms, 4 k-points, spin-polarised): 78 s on 16 vCPUs (AMD EPYC).", "HSE06 DFPT permittivity and Born charges with their ground state (40 atoms, 4 k-points, spin-polarised): 37 min on 32 vCPUs (AMD EPYC).", "PBEsol single point, 2 runs (40 atoms, spin-polarised): 29 s (3×3×3 k-mesh) and 64 s (72 k-points) on 16 vCPUs (AMD EPYC).", "PBEsol single point with band energies, 2 runs (40 atoms, 72 k-points, spin-polarised): 70 s (bands at 8 k-points) and 2.1 min (bands at 38 k-points) on 16 vCPUs (AMD EPYC).", "PBEsol DFPT permittivity and Born charges with their ground state, 2 runs (40 atoms, spin-polarised): 5.7 min (4 k-points) and 34 min (3×3×3 k-mesh) on 16 vCPUs (AMD EPYC).", "Together these used 32 vCPU-hours."]}}